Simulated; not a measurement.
{"property": "formation energy and charge levels of a defect in a 2D semiconductor or insulator", "host": "monolayer SnS₂ (1T)", "formula": "SnS2", "defect": "Sn on a site of S", "symbol": "Sn_S", "series": ["Atoms on a site of S, in monolayer SnS₂, with what is put in changing", "Monolayers with Sn on the site of an anion, with the host changing"], "method": "Plane-wave PAW DFT in our DFT code, on a free-standing monolayer that repeats only in its plane, with no symmetry and no vibrations. r²SCAN+rVV10 made 86 rough relaxations in a cell of 36 sites at one k-point, from different sites, remade bonds, random moves and net spins, and from the lowest neutral shapes among 120 relaxations in the learned potential PET-MAD and in another. r²SCAN+rVV10 relaxed the lowest few at each charge in the main cell of 108 sites at Γ, and HSE06, which has no dispersion here, relaxed the lowest few of those, and each charge's shape at the next. r²SCAN+rVV10 also tried HSE06's lowest. rev-vdW-DF2 relaxed only r²SCAN+rVV10's lowest, or failing that HSE06's. Each of these three functionals has its own lattice, which is held. Forces were brought under 0.025 eV/Å. The charges from −2 to +2 were tried. The screened hybrid is a single point on HSE06's structure. It is r²SCAN with a share of exact exchange that follows the sheet's calculated screening, from 13% at short range to 100% at long range. Spin–orbit coupling is only in the values that name it, which are single points with any moment along the normal. Each listed charge's lowest state in the main cell was tested by our DFT code's search for lower electronic states. A charged cell is corrected to a lone defect by our own form of the dielectric-slab correction (after Komsa and others, Phys. Rev. X 4, 031044), with r²SCAN+rVV10's static polarisabilities and the far atoms' potentials.", "lab_check_and_known_error": "This kind missed its lab check for levels, sites and ionisation energies, and passed it for the type of doping. The levels were measured by tunnelling in Mo and W dichalcogenides on substrates, while these sheets are free, and are themselves uncertain by 0.1 to 0.35 eV. With spin–orbit shifts added, HSE06's one-electron levels missed 21 measured depths by 0.30 eV on average (14% of the gap, against a mark of 10%), mostly by being shallower, and ordered 87% of clearly different pairs rightly. Its charge transition levels missed 12 by 0.29 eV (15%), the screened hybrid's by 0.27 (14%), and both ordered only 55% rightly. HSE06 had the measured type of doping in 24 of 26 cases, and the site, shape or spin in 10 of 14, some of them measured on thicker crystals, and two hosts' ionisation energies missed by 3% on average. Before doubtful measurements were set aside those were 25 of 29, 10 of 15 and, for three hosts, 6%. No formation energy was checked against a measurement. In r²SCAN+rVV10, and mostly in Mo and W dichalcogenides, a cell about twice as large moved formation energies and levels by 0.02 eV on average (under 1% of the mean energy or gap), though a shallow carrier's can move by 0.2. In that functional VASP repeated 49 formation energies to 0.02 eV on average (0.7% of their mean size), and 99 levels to under 0.01 eV (0.3% of the gap). In 59 cases from across this kind, a search with three times the starts found an HSE06 state that was over 0.1 eV lower (4% of a typical gap) at 10 of 195 charges, by up to 0.85 eV, though at none in a Mo or W dichalcogenide.", "definitions": "A defect counts as named while its guests stay near their sites and no other atom leaves its own by most of a bond. Other defects of the same atoms, such as swaps, weren't searched in full. Charge transition levels are thermodynamic, between the lowest shapes and spins found at each charge, and include the weakly screened energy of charging a sheet in vacuum. Of the band gaps, only the screened hybrid's and G₀W₀'s have that energy too, so a level just beyond another method's edge (a negative depth) can be inside a free sheet's gap. The screened hybrid's depths can be a few tenths of an eV too large, as its gap is mostly wider than G₀W₀'s and lacks spin–orbit coupling. A substrate or a dielectric would narrow the gap, and make donors and acceptors shallower. A carrier spreads over the cell if its mean weight on the outer half of the atoms is over 60% of that on all. A charge that is only such a carrier isn't counted, and a method that doesn't hold a charge has no value for its levels. A defect that is positive at mid-gap acts as a donor, and one that is negative as an acceptor, while a neutral one may still be a deep trap. There two charges are given where a level lies within 0.1 eV, and a neutral defect's spread carrier counts as given up. The screening length is 2π times the in-plane polarisability. One-electron levels are Kohn–Sham eigenvalues above that method's valence band, aligned by the far atoms with no charge correction. They're among the ten bands on either side of the last filled one, less those that spread over the cell. Without spin or spin–orbit coupling each holds two electrons. HSE06's solid reservoirs have r²SCAN+rVV10's cells, which are scaled to its own minimum unless they hold layers, chains or molecules. In a limit that is rich in one of the host's elements, the monolayer sets the other's, and no further compound is considered. A method in which the monolayer is unstable against its elements has no such limits. Heights count from the bent sheet, and nearest atoms are in Å from the defect's middle, with z along the normal. Moments are Hirshfeld's. A small v is a vacancy.", "notes": ["The charge +3 wasn't tried, and may be stable too.", "In the screened hybrid the charge -2 is stable over less than 0.15 eV, which is within the method's error."], "host_values": {"lattice_constants_Å": {"HSE06": [3.66], "r²SCAN+rVV10": [3.655], "rev-vdW-DF2": [3.683]}, "bonds_in_HSE06_Å": {"Sn–S": [2.56]}, "band_gap_eV": {"HSE06": 2.52, "screened hybrid": 3.58, "r²SCAN+rVV10": 1.95, "rev-vdW-DF2": 1.48, "r²SCAN+rVV10 with spin–orbit coupling": 1.96, "G₀W₀ from r²SCAN, on HSE06's structure": 3.38}, "valence_band_from_the_vacuum_eV": {"HSE06": -7.44, "screened hybrid": -8.03, "r²SCAN+rVV10": -7.11, "rev-vdW-DF2": -6.95, "r²SCAN+rVV10 with spin–orbit coupling": -7.11}, "static_screening_length_in_r²SCAN+rVV10_Å": 46.2, "carriers_trapped_by_the_perfect_sheet": {"about": "In the same cells and methods, the sheet with no defect was searched for a pair of holes or of electrons that traps itself, from joined atoms and broken bonds, and in HSE06 for a single carrier, from a few distortions. A positive depth means that they are lower trapped than in the band, and a negative one that the state is metastable. No barrier to trapping was calculated, and none of this was checked against a measurement.", "states": [{"carriers": "two holes", "structure_in_HSE06": "Of the host's atoms, these have drawn together: S–S from 3.66 to 2.11 Å. Of the host's atoms, these have drawn apart: S–Sn from 2.56 to 3.73 Å and S–Sn from 2.56 to 3.74 Å. The sheet bends by 0.2 Å across the cell.", "transition": "(+2/0)", "above_the_valence_band_eV": {"HSE06": 0.08, "screened hybrid": 0.51, "r²SCAN+rVV10": -0.37}}]}, "formation_energy_eV_per_formula_unit": {"HSE06": -1.36, "r²SCAN+rVV10": -1.38, "rev-vdW-DF2": -1.11}}, "formation_energy_when_neutral_eV": {"from α-Sn and α-S": {"HSE06": 1.92, "r²SCAN+rVV10": 2.12, "rev-vdW-DF2": 1.3}, "Sn-rich": {"HSE06": 1.24, "r²SCAN+rVV10": 1.43, "rev-vdW-DF2": 0.75}, "S-rich": {"HSE06": 3.28, "r²SCAN+rVV10": 3.5, "rev-vdW-DF2": 2.41}}, "charge_with_the_Fermi_level_at_mid_gap": {"HSE06": "+1 or 0", "screened hybrid": "+1", "r²SCAN+rVV10": "+1 or 0", "rev-vdW-DF2": "+1 or 0"}, "charges_stable_within_the_gap": {"HSE06": [2, 1, 0], "screened hybrid": [2, 1, 0, -1, -2]}, "charge_transition_levels": [{"transition": "(+2/+1)", "caution": "Some of these results are doubtful; see the notes after them.", "from_the_vacuum_eV": {"HSE06": -6.61, "screened hybrid": -6.74, "r²SCAN+rVV10": -6.74, "rev-vdW-DF2": -6.82, "r²SCAN+rVV10 with spin–orbit coupling": -6.74}, "above_the_valence_band_eV": {"HSE06": 0.84, "screened hybrid": 1.28, "r²SCAN+rVV10": 0.38, "rev-vdW-DF2": 0.12, "r²SCAN+rVV10 with spin–orbit coupling": 0.37}, "below_the_conduction_band_eV": {"HSE06": 1.69, "screened hybrid": 2.3, "r²SCAN+rVV10": 1.58, "rev-vdW-DF2": 1.36, "r²SCAN+rVV10 with spin–orbit coupling": 1.58}, "notes_on_the_results": {"caution": ["At the charge +2 the same atoms were 0.2 eV lower as another defect, in HSE06, which isn't counted. At the charge +1 the same atoms were 0.3 eV lower as another defect, in r²SCAN+rVV10's rough search, though against the neutral state the counted one then gained most of that in the main cell."]}}, {"transition": "(+1/0)", "caution": "Some of these results are doubtful; see the notes after them.", "from_the_vacuum_eV": {"HSE06": -6.11, "screened hybrid": -6.13, "r²SCAN+rVV10": -6.08, "rev-vdW-DF2": -6.27, "r²SCAN+rVV10 with spin–orbit coupling": -6.08}, "above_the_valence_band_eV": {"HSE06": 1.33, "screened hybrid": 1.9, "r²SCAN+rVV10": 1.04, "rev-vdW-DF2": 0.67, "r²SCAN+rVV10 with spin–orbit coupling": 1.04}, "below_the_conduction_band_eV": {"HSE06": 1.19, "screened hybrid": 1.69, "r²SCAN+rVV10": 0.92, "rev-vdW-DF2": 0.81, "r²SCAN+rVV10 with spin–orbit coupling": 0.92}, "notes_on_the_results": {"caution": ["At the charge +1 the same atoms were 0.3 eV lower as another defect, in r²SCAN+rVV10's rough search, though against the neutral state the counted one then gained most of that in the main cell."]}}, {"transition": "(0/-1)", "from_the_vacuum_eV": {"HSE06": -4.89, "screened hybrid": -4.98, "r²SCAN+rVV10": -4.99, "rev-vdW-DF2": -5.18, "r²SCAN+rVV10 with spin–orbit coupling": -4.99}, "above_the_valence_band_eV": {"HSE06": 2.55, "screened hybrid": 3.05, "r²SCAN+rVV10": 2.12, "rev-vdW-DF2": 1.77, "r²SCAN+rVV10 with spin–orbit coupling": 2.12}, "below_the_conduction_band_eV": {"HSE06": -0.03, "screened hybrid": 0.54, "r²SCAN+rVV10": -0.17, "rev-vdW-DF2": -0.28, "r²SCAN+rVV10 with spin–orbit coupling": -0.17}}, {"transition": "(-1/-2)", "from_the_vacuum_eV": {"HSE06": -4.54, "screened hybrid": -4.55, "r²SCAN+rVV10": -4.51, "rev-vdW-DF2": -4.74, "r²SCAN+rVV10 with spin–orbit coupling": -4.51}, "above_the_valence_band_eV": {"HSE06": 2.9, "screened hybrid": 3.48, "r²SCAN+rVV10": 2.6, "rev-vdW-DF2": 2.2, "r²SCAN+rVV10 with spin–orbit coupling": 2.6}, "below_the_conduction_band_eV": {"HSE06": -0.37, "screened hybrid": 0.11, "r²SCAN+rVV10": -0.65, "rev-vdW-DF2": -0.72, "r²SCAN+rVV10 with spin–orbit coupling": -0.64}}], "agreement_of_the_methods": "HSE06, r²SCAN+rVV10 and rev-vdW-DF2 agree on the sign of the formation energy from the elements, and span 0.82 eV, or 39% of the largest. HSE06, screened hybrid, r²SCAN+rVV10 and rev-vdW-DF2 agree on its charge at mid-gap, though a level lies close to there. From the vacuum, the 4 functionals' (+2/+1) levels span 0.21 eV, or 8% of HSE06's gap. From the vacuum, the 4 functionals' (+1/0) levels span 0.19 eV, or 8% of HSE06's gap. From the vacuum, the 4 functionals' (0/-1) levels span 0.29 eV, or 11% of HSE06's gap. From the vacuum, the 4 functionals' (-1/-2) levels span 0.23 eV, or 9% of HSE06's gap.", "states": [{"charge": 2, "method": "HSE06", "net_spin_μB": 0, "structure": "One Sn lies 1.29 Å beyond the sheet's outer plane of atoms, bridging two atoms, with 2 S at 2.57 and 2.66 Å and 1 Sn at 2.98 Å. A site of S is empty, and around it Sn–Sn is 3.74, 3.78 and 4.11 Å, against 3.66 Å in the perfect sheet. Of the host's atoms, these have drawn apart: S–Sn from 2.56 to 3.17 Å and S–Sn from 2.56 to 3.30 Å. The sheet bends by 0.3 Å across the cell.", "Bader_charges_e": ["Sn +0.96"], "one_electron_levels_in_the_gap_eV": {"HSE06": ["0.49: filled, 62% on S, 38% on Sn"], "r²SCAN+rVV10 with spin–orbit coupling": ["0.42 (×2): filled", "1.80 (×2): empty"]}, "charge_correction_eV": 2.55, "nearest_atoms": ["Sn 0.59 -0.59 2.78", "Sn -0.70 -1.39 0.22", "S 1.63 -2.75 1.88", "S 2.66 0.54 1.55", "Sn 1.44 1.67 -0.39", "Sn -2.67 1.73 -0.36", "S -2.40 3.63 1.25", "S 1.23 3.63 1.22", "S -2.42 -0.50 -1.41", "S -0.60 2.57 -1.57", "S -4.20 0.67 1.37", "S 1.30 -0.56 -1.44", "Sn 3.08 -1.57 0.13", "S -2.60 -2.60 1.65"], "next_states_found": [{"higher_by_eV": {"HSE06": 0.42}, "net_spin_μB": 0, "structure": "One Sn lies 1.17 Å beyond the sheet's outer plane of atoms, bridging two atoms, with 2 S at 2.56 and 2.71 Å and 1 Sn at 3.24 Å. A site of S is empty, and around it Sn–Sn is 3.91, 3.97 and 4.04 Å, against 3.66 Å in the perfect sheet. Of the host's atoms, these have drawn apart: S–Sn from 2.56 to 3.10 Å and S–Sn from 2.56 to 3.47 Å. The sheet bends by 0.4 Å across the cell."}]}, {"charge": 1, "method": "HSE06", "net_spin_μB": 1, "structure": "One Sn lies 0.94 Å beyond the sheet's outer plane of atoms, with 2 S at 2.62 Å and 1 Sn at 2.86 Å. A site of S is empty, and around it Sn–Sn is 3.54, 3.77 and 3.98 Å, against 3.66 Å in the perfect sheet. Of the host's atoms, these have drawn apart: S–Sn from 2.56 to 3.29 Å and S–Sn from 2.56 to 3.32 Å. The sheet bends by 0.2 Å across the cell.", "largest_moments_μB": ["Sn 0.31", "S 0.16", "S 0.13", "S 0.12", "S 0.12"], "Bader_charges_e": ["Sn +0.87"], "one_electron_levels_in_the_gap_eV": {"HSE06": ["0.35: up, filled, 57% on S, 43% on Sn", "1.25: up, filled, 63% on S, 37% on Sn", "0.40: down, filled, 57% on S, 43% on Sn", "2.22: down, empty, 62% on S, 38% on Sn"], "r²SCAN+rVV10 with spin–orbit coupling": ["0.26: filled", "0.31: filled", "1.12: filled", "1.68: empty"]}, "charge_correction_eV": 0.67, "nearest_atoms": ["Sn -0.77 0.44 2.30", "S -3.10 -0.56 1.68", "S -1.04 2.96 1.63", "Sn 0.73 -2.62 -0.07", "Sn -0.93 0.47 -0.56", "Sn 2.83 0.72 -0.54", "S 2.57 2.52 1.22", "S 4.35 -0.37 1.20", "S 2.66 -3.59 1.39", "S -1.11 -3.63 1.49", "S 2.60 -1.47 -1.64", "S 0.84 1.76 -1.74", "S -1.24 -1.69 -1.67"], "next_states_found": [{"higher_by_eV": {"HSE06": 0.29}, "net_spin_μB": 1, "structure": "One Sn lies 1.07 Å beyond the sheet's outer plane of atoms, with 2 S at 2.56 and 2.73 Å and 1 Sn at 2.91 Å. A site of S is empty, and around it Sn–Sn is 3.52, 3.78 and 3.94 Å, against 3.66 Å in the perfect sheet. Of the host's atoms, these have drawn apart: S–Sn from 2.56 to 3.30 Å and S–Sn from 2.56 to 3.37 Å. The sheet bends by 0.2 Å across the cell."}, {"higher_by_eV": {"HSE06": 0.42}, "net_spin_μB": 1, "structure": "One Sn lies 1.19 Å beyond the sheet's outer plane of atoms, with 2 S at 2.56 and 2.67 Å and 1 Sn at 2.94 Å. A site of S is empty, and around it Sn–Sn is 3.72, 3.76 and 4.12 Å, against 3.66 Å in the perfect sheet. Of the host's atoms, these have drawn apart: S–Sn from 2.56 to 3.12 Å and S–Sn from 2.56 to 3.20 Å. The sheet bends by 0.2 Å across the cell."}]}, {"charge": 0, "method": "HSE06", "net_spin_μB": 0, "structure": "One Sn lies 0.80 Å beyond the sheet's outer plane of atoms, with 2 S at 2.61 and 2.64 Å and 1 Sn at 2.84 Å. A site of S is empty, and around it Sn–Sn is 3.52, 3.82 and 3.90 Å, against 3.66 Å in the perfect sheet. Of the host's atoms, these have drawn apart: S–Sn from 2.56 to 3.34 Å and S–Sn from 2.56 to 3.41 Å. The sheet bends by 0.3 Å across the cell.", "Bader_charges_e": ["Sn +0.82"], "one_electron_levels_in_the_gap_eV": {"HSE06": ["0.50: filled, 55% on S, 45% on Sn", "1.10: filled, 64% on S, 36% on Sn"], "r²SCAN+rVV10 with spin–orbit coupling": ["0.41 (×2): filled", "1.04 (×2): filled"]}, "nearest_atoms": ["Sn -0.76 0.44 2.16", "Sn 0.73 -2.46 0.37", "S -3.12 -0.55 1.68", "S -1.05 3.00 1.58", "Sn -0.97 0.44 -0.67", "Sn 2.84 0.68 -0.58", "S 2.55 2.50 1.16", "S 4.36 -0.35 1.22", "S 2.66 -1.50 -1.62", "S 2.80 -3.64 1.56", "S -1.29 -3.71 1.65", "S 0.84 1.74 -1.80", "S -1.31 -1.72 -1.68"]}, {"charge": -1, "method": "HSE06", "net_spin_μB": 1, "structure": "One Sn lies 0.72 Å beyond the sheet's outer plane of atoms, with 2 S at 2.62 Å and 1 Sn at 2.83 Å. A site of S is empty, and around it Sn–Sn is 3.55 (×2) and 3.67 Å, against 3.66 Å in the perfect sheet. Of the host's atoms, these have drawn apart: S–Sn from 2.56 to 3.39 Å and S–Sn from 2.56 to 3.42 Å. The sheet bends by 0.2 Å across the cell.", "largest_moments_μB": ["Sn 0.29", "S 0.16", "S 0.14", "S 0.13", "S 0.09"], "Bader_charges_e": ["Sn +0.79"], "one_electron_levels_in_the_gap_eV": {"HSE06": ["0.13: up, filled, 93% on S, 7% on Sn", "0.57: up, filled, 53% on S, 47% on Sn", "1.16: up, filled, 65% on S, 35% on Sn", "1.58: up, filled, 63% on S, 37% on Sn", "0.11: down, filled, 92% on S, 8% on Sn", "0.15: down, filled, 93% on S, 7% on Sn", "0.60: down, filled, 53% on S, 47% on Sn", "1.23: down, filled, 65% on S, 35% on Sn", "2.42: down, empty, 64% on S, 36% on Sn"], "r²SCAN+rVV10 with spin–orbit coupling": ["0.15 (×2): filled", "0.48 (×2): filled", "1.10: filled", "1.16: filled", "1.44: filled"]}, "charge_correction_eV": 0.55, "nearest_atoms": ["Sn -0.74 0.43 2.05", "Sn 0.79 -2.42 0.15", "S -3.13 -0.55 1.63", "S -1.08 3.00 1.59", "Sn 2.65 0.56 -0.33", "Sn -0.99 0.52 -0.77", "S 2.53 2.73 1.33", "S 4.43 -0.44 1.35", "S 2.75 -3.64 1.51", "S -1.28 -3.66 1.55", "S 2.76 -1.59 -1.69"]}, {"charge": -2, "method": "HSE06", "net_spin_μB": 0, "structure": "One Sn lies 0.61 Å beyond the sheet's outer plane of atoms, with 2 S at 2.64 Å and 1 Sn at 2.82 Å. A site of S is empty, and around it Sn–Sn is 3.36 and 3.60 (×2) Å, against 3.66 Å in the perfect sheet. Of the host's atoms, these have drawn apart: S–Sn from 2.56 to 3.01 Å and S–Sn from 2.56 to 3.45 Å (×2). The sheet bends by 0.2 Å across the cell.", "Bader_charges_e": ["Sn +0.76"], "one_electron_levels_in_the_gap_eV": {"HSE06": ["0.20: filled, 92% on S, 8% on Sn", "0.24: filled, 92% on S, 8% on Sn", "0.67: filled, 51% on S, 49% on Sn", "1.26: filled, 66% on S, 34% on Sn", "1.50: filled, 64% on S, 36% on Sn"], "r²SCAN+rVV10 with spin–orbit coupling": ["0.20 (×2): filled", "0.24 (×2): filled", "0.57 (×2): filled", "1.20 (×2): filled", "1.42 (×2): filled"]}, "charge_correction_eV": 2.33, "nearest_atoms": ["Sn -0.72 0.41 1.92", "Sn 2.50 0.50 0.01", "Sn 0.81 -2.41 -0.01", "S -1.10 3.00 1.58", "S -3.15 -0.55 1.57", "Sn -0.99 0.57 -0.87", "S 2.70 -3.64 1.49", "S 4.51 -0.52 1.51", "S 2.50 2.98 1.50", "S -1.33 -3.66 1.48", "S 2.80 -1.61 -1.65"], "next_states_found": [{"higher_by_eV": {"HSE06": 0.22}, "net_spin_μB": 0, "structure": "One Sn lies 0.60 Å outwards from a site of S, with 3 Sn at 2.89 Å."}]}], "lowest_neutral_shapes_of_the_search": [{"method": "r²SCAN+rVV10, roughly, in the small cell", "above_the_lowest_eV": 0.0, "net_spin_μB": 0, "structure": "One Sn lies 0.74 Å beyond the sheet's outer plane of atoms, in a hollow, with 2 S at 2.62 and 2.64 Å and 1 Sn at 2.83 Å. A site of S is empty, and around it Sn–Sn is 3.52, 3.74 and 3.83 Å, against 3.66 Å in the perfect sheet. Of the host's atoms, these have drawn apart: S–Sn from 2.57 to 3.33 Å and S–Sn from 2.57 to 3.41 Å. The sheet bends by 0.2 Å across the cell."}, {"method": "r²SCAN+rVV10, roughly, in the small cell", "above_the_lowest_eV": 0.63, "net_spin_μB": 0, "structure": "One Sn lies 0.81 Å outwards and 0.43 Å sideways from a site of S, with 1 S at 2.73 Å and 2 Sn at 2.94 and 3.13 Å. From it, that site's other neighbours are 1 Sn at 3.42 Å. Of the host's atoms, these have drawn apart: S–Sn from 2.57 to 3.27 Å. The sheet bends by 0.2 Å across the cell."}], "run_times": ["r²SCAN+rVV10 single point in our DFT code (36 atoms): 12 s on 4 vCPUs (AMD EPYC).", "r²SCAN+rVV10 rough relaxations of the search, up to eight in turn, in our DFT code, 17 runs (36 atoms): 39 to 736 s each on 4 vCPUs (AMD EPYC, Intel Xeon).", "relaxations with a learned potential, and not DFT (36 atoms): 13 s on one shared H100.", "relaxations with the learned potential PET-MAD, and not DFT (36 atoms): 163 s on 16 vCPUs (AMD EPYC).", "r²SCAN+rVV10 single point in our DFT code, 7 runs (108 atoms): 27 to 67 s each on 16 vCPUs (AMD EPYC).", "r²SCAN+rVV10 relaxation in our DFT code, 12 runs (108 atoms): 57 to 181 s each on 16 vCPUs (AMD EPYC).", "HSE06 single point in our DFT code (108 atoms): 14 s on one H100.", "HSE06 relaxation in our DFT code, 4 runs (108 atoms): 15 to 20 s each on one H100.", "HSE06 relaxation in our DFT code, 17 runs (108 atoms): 11 to 27 s each on one H200.", "HSE06 search for a lower electronic state in our DFT code, 3 runs (108 atoms): 27 to 37 s each on one H100.", "r²SCAN+rVV10 search for a lower electronic state in our DFT code, 5 runs (108 atoms): 103 to 184 s each on 16 vCPUs (AMD EPYC).", "screened hybrid single point in our DFT code (108 atoms): 26 s on one H200.", "screened hybrid single point with a search for a lower electronic state in our DFT code, 4 runs (108 atoms): 31 to 77 s each on one H200.", "rev-vdW-DF2 single point in our DFT code (108 atoms): 23 s on 16 vCPUs (AMD EPYC).", "rev-vdW-DF2 relaxation with a search for a lower electronic state in our DFT code, 5 runs (108 atoms): 63 to 154 s each on 16 vCPUs (AMD EPYC).", "r²SCAN+rVV10 spin–orbit single point in our DFT code (108 atoms): 13 s on one H200.", "r²SCAN+rVV10 spin–orbit single point with a search for a lower electronic state in our DFT code, 3 runs (108 atoms): 10 to 24 s each on one H100.", "HSE06 search for a lower electronic state in our DFT code, 2 runs (108 atoms): 26 to 30 s each on one H200.", "screened hybrid single point with a search for a lower electronic state in our DFT code (108 atoms): 35 s on one H100.", "r²SCAN+rVV10 spin–orbit single point with a search for a lower electronic state in our DFT code, 2 runs (108 atoms): 10 to 23 s each on one H200."]}